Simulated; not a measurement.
{"formula": "C16H32CoN6O14", "space_group": "P-1", "property": "electric field gradients and quadrupole couplings", "method": {"name": "r²SCAN+rVV10", "program": "dft", "known_error": "In our tests on 74 crystals, none a known magnet or with a U, 83 quadrupole couplings lay typically 10% from the measured ones, but small ones can be far off, and in four salts with nearly degenerate d orbitals Fe's Mössbauer splittings were mostly 1.6 to 3 times too large."}, "notes": ["The gradients are for atoms at rest. Vzz is the tensor's principal value of largest size. A coupling is the size of eQVzz/h, for the isotope's tabulated quadrupole moment Q (Stone, IAEA, INDC(NDS)-0833, 2021). A site's number counts its element's sites in the structure's order.", "The gradients are those of the magnetic state, whose order, uneven filling of the orbitals or slight distortion can give a site a gradient or an asymmetry that the structure's symmetry forbids. Where it makes a site's atoms differ, the largest is given. An NQR line leaves out the hyperfine field of that order, which would split it.", "Our tests had no ²H, and no ¹⁴N in a molecule. Where water or a CH₃, NH₃ or NH₄ group turns, a measured coupling is an average, and can be far smaller.", "The remaining notes are on the crystal's structure and ground state.", "Without a U, the gap in r²SCAN+rVV10 of a compound with moments on an open d shell can be several times too narrow.", "r²SCAN+rVV10 can choose the wrong magnetic order, or give one to a crystal that really has none."], "caution": "Some of these results are doubtful; see the notes after them.", "values": {"sites": {"N1": {"Vzz_1e21_V_per_m2": -9.04, "asymmetry": 0.65, "isotope": "14N", "quadrupole_coupling_size_MHz": 4.47, "highest_NQR_line_MHz": 4.07}, "N2": {"Vzz_1e21_V_per_m2": -6.61, "asymmetry": 0.75, "isotope": "14N", "quadrupole_coupling_size_MHz": 3.27, "highest_NQR_line_MHz": 3.06}, "N3": {"Vzz_1e21_V_per_m2": -6.51, "asymmetry": 0.49, "isotope": "14N", "quadrupole_coupling_size_MHz": 3.22, "highest_NQR_line_MHz": 2.81}, "H1": {"Vzz_1e21_V_per_m2": 2.66, "asymmetry": 0.08, "isotope": "2H", "quadrupole_coupling_size_MHz": 0.184, "highest_NQR_line_MHz": 0.142}, "H2": {"Vzz_1e21_V_per_m2": 2.65, "asymmetry": 0.06, "isotope": "2H", "quadrupole_coupling_size_MHz": 0.183, "highest_NQR_line_MHz": 0.141}, "H3": {"Vzz_1e21_V_per_m2": 3.04, "asymmetry": 0.12, "isotope": "2H", "quadrupole_coupling_size_MHz": 0.21, "highest_NQR_line_MHz": 0.164}, "H4": {"Vzz_1e21_V_per_m2": 3.32, "asymmetry": 0.13, "isotope": "2H", "quadrupole_coupling_size_MHz": 0.23, "highest_NQR_line_MHz": 0.18}, "H5": {"Vzz_1e21_V_per_m2": 2.86, "asymmetry": 0.06, "isotope": "2H", "quadrupole_coupling_size_MHz": 0.198, "highest_NQR_line_MHz": 0.151}, "H6": {"Vzz_1e21_V_per_m2": 2.84, "asymmetry": 0.13, "isotope": "2H", "quadrupole_coupling_size_MHz": 0.196, "highest_NQR_line_MHz": 0.153}, "H7": {"Vzz_1e21_V_per_m2": 3.47, "asymmetry": 0.12, "isotope": "2H", "quadrupole_coupling_size_MHz": 0.24, "highest_NQR_line_MHz": 0.187}, "H8": {"Vzz_1e21_V_per_m2": 2.87, "asymmetry": 0.07, "isotope": "2H", "quadrupole_coupling_size_MHz": 0.199, "highest_NQR_line_MHz": 0.152}, "H9": {"Vzz_1e21_V_per_m2": 2.9, "asymmetry": 0.11, "isotope": "2H", "quadrupole_coupling_size_MHz": 0.2, "highest_NQR_line_MHz": 0.156}, "H10": {"Vzz_1e21_V_per_m2": 3.78, "asymmetry": 0.11, "isotope": "2H", "quadrupole_coupling_size_MHz": 0.261, "highest_NQR_line_MHz": 0.203}, "H11": {"Vzz_1e21_V_per_m2": 3.24, "asymmetry": 0.12, "isotope": "2H", "quadrupole_coupling_size_MHz": 0.224, "highest_NQR_line_MHz": 0.175}, "H12": {"Vzz_1e21_V_per_m2": 2.86, "asymmetry": 0.07, "isotope": "2H", "quadrupole_coupling_size_MHz": 0.197, "highest_NQR_line_MHz": 0.151}, "H13": {"Vzz_1e21_V_per_m2": 2.87, "asymmetry": 0.06, "isotope": "2H", "quadrupole_coupling_size_MHz": 0.199, "highest_NQR_line_MHz": 0.152}, "H14": {"Vzz_1e21_V_per_m2": 3.22, "asymmetry": 0.11, "isotope": "2H", "quadrupole_coupling_size_MHz": 0.223, "highest_NQR_line_MHz": 0.173}, "H15": {"Vzz_1e21_V_per_m2": 3.02, "asymmetry": 0.13, "isotope": "2H", "quadrupole_coupling_size_MHz": 0.208, "highest_NQR_line_MHz": 0.163}, "H16": {"Vzz_1e21_V_per_m2": 3.25, "asymmetry": 0.11, "isotope": "2H", "quadrupole_coupling_size_MHz": 0.224, "highest_NQR_line_MHz": 0.174}, "Co": {"Vzz_1e21_V_per_m2": -16.4, "asymmetry": 0.48, "Vzz_axis": "at 71° to its shortest bond (to O)", "isotope": "59Co", "quadrupole_coupling_size_MHz": 167, "highest_NQR_line_MHz": 34.8}, "C1": {"Vzz_1e21_V_per_m2": 3.65, "asymmetry": 0.27}, "C2": {"Vzz_1e21_V_per_m2": -2.2, "asymmetry": 0.33}, "C3": {"Vzz_1e21_V_per_m2": -2.67, "asymmetry": 0.04}, "C4": {"Vzz_1e21_V_per_m2": 3.81, "asymmetry": 0.2}, "C5": {"Vzz_1e21_V_per_m2": 2.81, "asymmetry": 0.34}, "C6": {"Vzz_1e21_V_per_m2": 2.23, "asymmetry": 0.5}, "C7": {"Vzz_1e21_V_per_m2": 2.96, "asymmetry": 0.14}, "C8": {"Vzz_1e21_V_per_m2": 3.0, "asymmetry": 0.06}, "O1": {"Vzz_1e21_V_per_m2": -12.8, "asymmetry": 0.69, "isotope": "17O", "quadrupole_coupling_size_MHz": 7.92, "highest_NQR_line_MHz": 2.21}, "O2": {"Vzz_1e21_V_per_m2": -13.8, "asymmetry": 0.8, "isotope": "17O", "quadrupole_coupling_size_MHz": 8.52, "highest_NQR_line_MHz": 2.33}, "O3": {"Vzz_1e21_V_per_m2": -10.7, "asymmetry": 0.82, "isotope": "17O", "quadrupole_coupling_size_MHz": 6.6, "highest_NQR_line_MHz": 1.8}, "O4": {"Vzz_1e21_V_per_m2": -13.1, "asymmetry": 0.51, "isotope": "17O", "quadrupole_coupling_size_MHz": 8.11, "highest_NQR_line_MHz": 2.33}, "O5": {"Vzz_1e21_V_per_m2": -11.6, "asymmetry": 0.66, "isotope": "17O", "quadrupole_coupling_size_MHz": 7.15, "highest_NQR_line_MHz": 2.0}, "O6": {"Vzz_1e21_V_per_m2": -11.4, "asymmetry": 0.9, "isotope": "17O", "quadrupole_coupling_size_MHz": 7.04, "highest_NQR_line_MHz": 1.89}, "O7": {"Vzz_1e21_V_per_m2": -12.0, "asymmetry": 0.83, "isotope": "17O", "quadrupole_coupling_size_MHz": 7.42, "highest_NQR_line_MHz": 2.02}}}, "structure": {"cell": {"a": 7.426, "b": 8.741, "c": 9.747, "alpha": 108.47, "beta": 96.24, "gamma": 96.22}, "sites": [["N", "2i", 0.0184, 0.1334, 0.3229], ["N", "2i", 0.0612, 0.1726, 0.2106], ["N", "2i", 0.0858, 0.2588, 0.4447], ["H", "2i", 0.0375, 0.3708, 0.6562], ["H", "2i", 0.0553, 0.8389, 0.4241], ["H", "2i", 0.1476, 0.7347, 0.0133], ["H", "2i", 0.2032, 0.8784, 0.1654], ["H", "2i", 0.217, 0.3828, 0.065], ["H", "2i", 0.2635, 0.1405, 0.8896], ["H", "2i", 0.2473, 0.4784, 0.8647], ["H", "2i", 0.2831, 0.5814, 0.6158], ["H", "2i", 0.3169, 0.9709, 0.8957], ["H", "2i", 0.3245, 0.6486, 0.852], ["H", "2i", 0.3338, 0.0313, 0.4048], ["H", "2i", 0.3891, 0.6551, 0.2137], ["H", "2i", 0.4195, 0.7521, 0.4823], ["H", "2i", 0.4438, 0.147, 0.0918], ["H", "2i", 0.4927, 0.9457, 0.3384], ["H", "2i", 0.4917, 0.1291, 0.242], ["Co", "1a", 0, 0, 0], ["C", "2i", 0.0637, 0.2523, 0.5882], ["C", "2i", 0.1591, 0.3269, 0.2588], ["C", "2i", 0.1768, 0.3837, 0.412], ["C", "2i", 0.2283, 0.2023, 0.6632], ["C", "2i", 0.2339, 0.4242, 0.1833], ["C", "2i", 0.2699, 0.5377, 0.4976], ["C", "2i", 0.3277, 0.576, 0.2674], ["C", "2i", 0.3454, 0.6315, 0.4218], ["O", "2i", 0.1061, 0.8305, 0.0805], ["O", "2i", 0.2271, 0.5916, 0.8847], ["O", "2i", 0.2618, 0.0667, 0.9494], ["O", "2i", 0.266, 0.2679, 0.7996], ["O", "2i", 0.3099, 0.0966, 0.5855], ["O", "2i", 0.3817, 0.9899, 0.3118], ["O", "2i", 0.4528, 0.8278, 0.8282]], "relaxed_in": "r²SCAN+rVV10", "starting_structure": "a measured one from the Crystallography Open Database"}, "ground_state": {"method": "r²SCAN+rVV10", "program": "dft", "energy_above_hull_meV_per_atom": 154, "magnetic_order": "ferromagnetic", "kind_of_order_is_decided_in_this_method": false}, "notes_on_the_results": {"notes": ["By Löwdin's projections, Co's d orbitals hold 7.25 electrons, and dxy + dx²−y² − (dxz + dyz)/2 − dz² is −0.67, with z along the axis of Vzz. These counts move charge from anions to cations, so they compare only between sites with like neighbours, and to about 0.03 electron. A positive imbalance makes Vzz more positive, but uneven p orbitals, which aren't counted, often outweigh it.", "Where the asymmetry is near 1, Vzz's sign and axis say little.", "The remaining notes are on the crystal's structure and ground state.", "Its volume ends 6% smaller than in the measured structure from which it began. The calculation leaves out thermal and zero-point expansion.", "The magnetic order is undecided, since the lowest states are too close to rank with confidence. The spins lie 7.4 Å or more apart and hardly couple, so they would be paramagnetic at all but the lowest temperatures."]}, "run_times": {"this_property": ["r²SCAN+rVV10 single point with electric field gradients (69 atoms, 80 k-points, spin-polarised): 13 min on 32 vCPUs (Intel Xeon).", "r²SCAN+rVV10 single point (69 atoms, 80 k-points, spin-polarised): 4.1 min on 16 vCPUs (AMD EPYC).", "Together these used 7.8 vCPU-hours."]}}